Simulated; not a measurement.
{"fragment": "Mo((CH3)3CN)", "formula": "MoC4H9N", "covered_by": "O*, 12 in the cell, or 10.7 a nm²", "face": "Mo(110)", "about": "Part of a network of reactions for the thermal atomic layer deposition of Mo on itself. The slab was cut from the crystal at rev-vdW-DF2's lattice (a = 3.149 Å), and is 6.7 Å thick, with its lowest 50% of atoms held. In rev-vdW-DF2's tests of this slab with Cl, CO and an adatom, a finer k-mesh than the energies' moved an energy of adsorption by up to 0.03 eV (1.5%), a wider cell (where the site was the same) by 0.02 eV (0.8%), and more held layers by 0.02 eV (0.9%), where the percentages are of those energies' mean size. ", "method": "Plane-wave PAW DFT in our DFT code. rev-vdW-DF2 made the structures and vibrations, from starts that learned potentials proposed, and r²SCAN+rVV10, optB88-vdW and RPBE are single points on those structures. optB88-vdW is close kin to rev-vdW-DF2, so their agreement shows little. RPBE has no dispersion, so it binds large fragments too weakly, to the slab and to each other. A star marks what is adsorbed. Energies are electronic, with no zero-point energy unless they say so. PET-MAD ran with D3 dispersion. The slab is Mo64, with its lowest 32 atoms held, in a cell of 1.12 nm² by 27.5 Å, with a dipole correction. Its k-mesh is 2×2 shifted for structures and 3×3 for energies, which are extrapolated from a Gaussian smearing of 0.2 eV. Each energy had a search for lower electronic states. rev-vdW-DF2's also tested for a magnet, and the other methods have spin only where it found one. In a bond or a structure the slab's atoms are marked (s) and the layer's (l), and z is from the slab's highest atom under the layer alone. Atoms count as bonded within 1.22 times the sum of their covalent radii plus 0.1 Å, and hollows of different stacking aren't told apart. Wavenumbers are with the slab held still, so by the reduced mass the stretch of a bond to one of its atoms is too low, by up to about half where that atom is much the lighter. The layer is held still too, so the stretch of a heavy atom's bond to one of its light atoms can be several times too low. The layer's copies are spectators, and whatever the equation names is added to them. Every structure has that same count, which stay whole on the slab but are arranged anew, and its energy is taken against the layer alone, as its own search arranged it, which needn't be the lowest way. What is added can squeeze the spectators into the rest of a small cell, which can cost more than on a wide face at this coverage. Only a metal atom that is added, bare or in a complex, may bond to spectators, and not if one of its ligands is their like. Any other bond to one counts as another species, and so as another step. Whether such a layer would form, or last at a process's temperature, isn't tested here.", "the_layer_alone_in_rev-vdW-DF2": {"copies_by_their_bonds": {"O to 3 Mo": 11, "O to 4 Mo": 1}}, "known_errors": ["Against 9 binding energies of H, O and small molecules on Ru, Rh and Ir, derived from measurements, the mean absolute error was 0.33 eV (29% of the mean size) in rev-vdW-DF2, 0.49 (43%) in r²SCAN+rVV10, 0.33 (29%) in optB88-vdW and 0.29 (25%) in RPBE. In rev-vdW-DF2, all of them were too strong. RPBE's error is mostly that of NH₃ and two alkanes, which it binds too weakly or not at all. In rev-vdW-DF2, 7 differences between them of over 0.2 eV (0.61 on average) were 25% off, and 100% had the right sign. So rev-vdW-DF2 missed our pass mark (0.2 eV and 25%, with differences under 50% off and 85% right in sign). Trends between faces are barely tested. No measured case had a halogen, a precursor or a large ligand, or was on Mo or a compound.", "In all 26 whole reactions that were checked against tabulated enthalpies (of metal halides, carbonyls and RuO₄), all four methods put the way from the gaseous precursor to the film too far uphill, by a mean 1.6 to 1.9 eV a molecule (47% to 57% of the mean size). Their spread doesn't show this error, and how it's shared among the steps is unknown.", "That check is of clean faces. Among spectators only two values were checked, water's binding among O on Ru and CO's barrier to burning among O on Rh (with 0.44 of a layer, against the measured 0.5), and the mean absolute error was 0.18 eV (20% of the mean size) in rev-vdW-DF2, 0.33 (37%) in r²SCAN+rVV10, 0.18 (21%) in optB88-vdW and 0.27 (30%) in RPBE. These are too few for a pass.", "A lower arrangement may exist. A fragment that is no step's reactant has seldom had such a start.", "Of 161 random states and tops on covered faces, a search twice as long from another seed found one lower by over 0.1 eV for 29 (18%), by 1.12 eV at most, and only a higher one for 25. It found one for 1 of the 2 that had none.", "In 14 random cases with no spin in the narrower cells, VASP's r²SCAN+rVV10 gave the saddles' heights over their two ends within 0.008 eV of this program's on average (1.0% of their mean size), and 0.04 eV at worst."], "search": "The learned potential PET-MAD relaxed 56 starts, and then 32 changes to the lowest. One more had DFT's state on the clean face, held while the spectators settled. Another learned potential relaxed the lowest again. DFT relaxed 6 of the proposed structures.", "reaction": "Mo(solid) + 4 CH4(g) + NH3(g) → Mo((CH3)3CN)* + 5 H2(g)", "its_energy_eV": {"covered": {"rev-vdW-DF2": 3.01, "r²SCAN+rVV10": 3.33, "optB88-vdW": 2.86, "RPBE": 5.02, "range": "2.16 eV, 61% of their mean size (0.47 eV without RPBE)", "signs": "agree"}, "clean": {"rev-vdW-DF2": 1.9, "r²SCAN+rVV10": 2.15, "optB88-vdW": 1.74, "RPBE": 3.74}}, "rise_from_the_clean_face_eV": {"rev-vdW-DF2": 1.11, "r²SCAN+rVV10": 1.18, "optB88-vdW": 1.11, "RPBE": 1.28, "range": "0.17 eV, 15% of their mean size (0.07 eV without RPBE)", "signs": "agree"}, "in_rev-vdW-DF2": {"bonded": "Mo to 5 Mo; N to 2 Mo; Mo to a spectator's O", "bonded_on_the_clean_face": "Mo to 4 Mo; N to 3 Mo", "bonds_to_the_slab_Å": {"Mo1–Mo(s)": [2.32, 2.47, 2.87, 3.18, 3.37], "N15–Mo(s)": [2.16, 2.21]}, "own_bonds_Å": {"C2–C6": 1.52, "C6–C7": 1.54, "C6–C11": 1.54, "Mo1–N15": 1.98, "C6–N15": 1.51}, "bader_charge_e": 0.03, "bader_charges_e": {"Mo1": 0.76, "C2": 0.02, "C6": 0.31, "C7": 0.02, "C11": -0.0, "N15": -1.16}, "work_function_eV": {"the_layer_alone": 5.94, "with_it": 4.92}, "wavenumbers_cm-1": "59 68 97 132 157 183 207 246 262 266 292 325 369 384 483 501 605 763 859 893 905 924 1001 1009 1145 1193 1209 1346 1349 1378 1404 1415 1426 1444 1451 1455 2849 2878 2953 2976 2986 3014 3031 3033 3062", "to_the_nearest_spectators_Å": ["Mo1–O(l) 2.27", "H3–O(l) 2.38", "H12–O(l) 2.43"], "structure_Å": "Mo1 0.00 0.00 1.59; C2 3.89 0.66 3.31; H3 4.55 -0.11 2.90; H4 4.11 1.62 2.83; H5 4.12 0.76 4.39; C6 2.42 0.28 3.16; C7 2.17 -1.10 3.80; H8 2.41 -1.07 4.88; H9 1.10 -1.39 3.72; H10 2.77 -1.88 3.32; C11 1.56 1.35 3.85; H12 1.67 2.33 3.35; H13 0.48 1.09 3.86; H14 1.85 1.45 4.90; N15 1.96 0.17 1.73; Mo(s) -0.13 -1.17 -0.40; Mo(s) -0.82 1.59 -0.11; Mo(s) 2.57 -0.95 -0.01; Mo(s) 1.82 1.55 0.01; Mo(s) -2.75 -1.05 -0.04; O(l) -2.18 0.54 1.21; O(l) 5.84 0.66 1.06; O(l) 2.17 3.19 1.14"}, "doubts": ["Some of these results are doubtful; see the notes after them."], "notes_on_the_results": {"doubts": ["Mo((CH3)3CN)* on the clean face has a ligand that touches its Mo only by another atom than the usual N, which is 3.47 Å away.", "Mo((CH3)3CN)* on the clean face is 0.47 eV higher in rev-vdW-DF2 in the lowest pose found with no bond past the usual limit."]}, "run_times": ["a search for a fragment's layers with the learned potential PET-MAD (89 atoms): 1,288 s on 16 vCPUs (AMD EPYC).", "anneals by molecular dynamics, and relaxations with a learned potential, and not DFT (76 atoms): 125 s on one shared H100.", "relaxations with a learned potential, and not DFT, 2 runs (76 to 91 atoms): 2 s each on one shared H100.", "rev-vdW-DF2 relaxation of a slab in our DFT code, 11 runs (76 to 91 atoms): 40 to 803 s each on 16 vCPUs (AMD EPYC, Intel Xeon).", "rev-vdW-DF2 single point on a slab in our DFT code, with a search for lower electronic states, 5 runs (76 to 91 atoms): 21 to 540 s each on 16 vCPUs (AMD EPYC).", "a search for a fragment's poses with the learned potential PET-MAD (79 atoms): 205 s on 16 vCPUs (AMD EPYC).", "a search for a fragment's poses among spectators with the learned potential PET-MAD (91 atoms): 255 s on 16 vCPUs (AMD EPYC).", "a search for spectators' places around a held fragment with the learned potential PET-MAD (91 atoms): 123 s on 16 vCPUs (Intel Xeon).", "r²SCAN+rVV10 single point on a slab in our DFT code, with a search for lower electronic states, 2 runs (76 to 91 atoms): 202 to 246 s each on 16 vCPUs (AMD EPYC).", "optB88-vdW single point on a slab in our DFT code, with a search for lower electronic states, 2 runs (76 to 91 atoms): 59 to 110 s each on 16 vCPUs (AMD EPYC, Intel Xeon).", "RPBE single point on a slab in our DFT code, with a search for lower electronic states, 2 runs (76 to 91 atoms): 39 to 62 s each on 16 vCPUs (AMD EPYC).", "rev-vdW-DF2 force constants of an adsorbate by finite differences in our DFT code, 3 runs (91 atoms): 559 to 1,377 s each on 16 vCPUs (AMD EPYC, Intel Xeon)."]}